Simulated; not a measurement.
{"formula": "Sc4HfZr3N8", "space_group": "R-3m", "property": "Bader charges", "method": {"name": "r²SCAN, with Bader's analysis of the density", "program": "our DFT code", "known_error": "In our tests on over 100 crystals, our DFT code's and VASP's mean charges of an element differed by 0.01 e in the median, and by about 0.3 e at most, in perchlorates, where our DFT code's match a calculation with all the electrons."}, "notes": ["A Bader charge is not an oxidation state: in a salt it's usually smaller, and in an alloy it also counts how the atoms share the space.", "Our own script averages the atoms' charges, and gives any maximum of the density on a bond between two like atoms of a non-metal or metalloid to those atoms.", "Electrons between the atoms, as in an electride, count as an atom's unless the density has a maximum there.", "The values leave out spin–orbit coupling."], "structure": {"cell": {"a": 6.41, "c": 15.71}, "sites": [["Sc", "3a", 0, 0, 0], ["Sc", "9e", 0.5, 0, 0], ["Hf", "3b", 0, 0, 0.5], ["Zr", "9d", 0.5, 0, 0.5], ["N", "6c", 0, 0, 0.2502], ["N", "18h", 0.1651, 0.8349, 0.5828]], "relaxed_in": "r²SCAN", "starting_structure": "a calculated one from the Alexandria database"}, "values": {"mean_charges_e": {"Sc": 1.79, "Hf": 2.17, "Zr": 2.08, "N": -1.95}, "mean_basin_volumes_Å3": {"Sc": 8.9, "Hf": 10.9, "Zr": 11.1, "N": 13.3}}, "ground_state": {"method": "r²SCAN", "program": "our DFT code", "energy_above_hull_meV_per_atom": 10, "magnetic_order": "none"}, "run_times": {"this_property": ["Our DFT code, r²SCAN single point with Bader charges (16 atoms, 11×11×11 k-mesh): 21 s on 16 vCPUs (AMD EPYC)."]}}